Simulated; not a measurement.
{"formula": "TiRhZnIn", "space_group": "F-43m", "property": "band gap", "method": {"name": "HSE06, without phonons or spin–orbit coupling", "program": "dft", "known_error": "In our tests HSE06 closed several narrow gaps, of up to 0.3 eV, and an optical one of 0.75 eV. A zero can also be false where the real crystal has a lower symmetry."}, "caution": "Some of these results are doubtful; see the notes after them.", "structure": {"cell": {"a": 6.325}, "sites": [["Ti", "4a", 0, 0, 0], ["Rh", "4c", 0.25, 0.25, 0.25], ["Zn", "4d", 0.75, 0.75, 0.75], ["In", "4b", 0.5, 0.5, 0.5]], "relaxed_in": "r²SCAN", "starting_structure": "a calculated one from the Alexandria database"}, "values": {"band_gap_eV": 0.0, "band_gap_with_spin_orbit_eV": null}, "ground_state": {"method": "r²SCAN", "program": "dft", "energy_above_hull_meV_per_atom": 101, "band_gap_eV": 0.0, "magnetic_order": "none"}, "notes_on_the_results": {"notes": ["The bands touch, cross or nearly do, so any gap is under 0.05 eV.", "The band edges aren't followed once the gap has closed, so how far the bands overlap or have crossed is unknown.", "With spin–orbit coupling a gap may open where bands touch or cross.", "HSE06 with spin–orbit coupling wasn't run, since so plain a metal would have no gap with it either."]}, "run_times": {"this_property": ["HSE06 single point with band energies (4 atoms, 6×6×6 k-mesh, bands at 3 k-points): 20 s on 16 vCPUs (Intel Xeon)."]}}